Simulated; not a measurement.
{"formula": "Sc2Ni2Zn", "space_group": "Immm", "property": "electric field gradients and quadrupole couplings", "method": {"name": "r²SCAN", "program": "our DFT code", "known_error": "In our tests on 74 crystals, 83 quadrupole couplings of various elements lay typically 10% from the measured ones, and within 25% four times in five, though small ones can be far off."}, "notes": ["The gradients are for atoms at rest. Vzz is the tensor's principal value of largest size. A coupling is the size of eQVzz/h, for the isotope's tabulated quadrupole moment Q (Stone, IAEA, INDC(NDS)-0833, 2021).", "The gradient at Ni is less sure than the known error says. In our repeats of gradients over 0.3 × 10²¹ V/m² that passed our other checks, our DFT code's and VASP's sizes differed by over a quarter at 17 of 48 sites of Ni and 12 of 44 of Ir, against 4% of all others."], "caution": "Some of these results are doubtful; see the notes after them.", "values": {"sites": {"Sc": {"Vzz_1e21_V_per_m2": 1.49, "asymmetry": 0.84, "Vzz_axis": "along b", "isotope": "45Sc", "quadrupole_coupling_size_MHz": 7.93, "highest_NQR_line_MHz": 1.57}, "Ni": {"Vzz_1e21_V_per_m2": 5.76, "asymmetry": 0.14, "isotope": "61Ni", "quadrupole_coupling_size_MHz": 22.6, "highest_NQR_line_MHz": 11.3}, "Zn": {"Vzz_1e21_V_per_m2": 8.34, "asymmetry": 0.6, "isotope": "67Zn", "quadrupole_coupling_size_MHz": 24.6, "highest_NQR_line_MHz": 6.95}}}, "structure": {"cell": {"a": 4.079, "b": 5.139, "c": 7.465}, "sites": [["Sc", "4i", 0, 0, 0.2959], ["Ni", "4g", 0, 0.2714, 0], ["Zn", "2b", 0, 0.5, 0.5]], "relaxed_in": "r²SCAN", "starting_structure": "a calculated one from the Open Quantum Materials Database"}, "ground_state": {"method": "r²SCAN", "program": "our DFT code", "energy_above_hull_meV_per_atom": 0, "magnetic_order": "none"}, "notes_on_the_results": {"notes": ["At Ni and Zn, a coarser mesh of k-points may change the gradient by up to a quarter, or by 0.04 × 10²¹ V/m² where it is small.", "Where the asymmetry is near 1, Vzz's sign and axis say little."]}, "run_times": {"this_property": ["Our DFT code, r²SCAN single point with electric field gradients (5 atoms, 5,120 k-points): 16 s on 16 vCPUs (AMD EPYC).", "Our DFT code, r²SCAN single point with electric field gradients (5 atoms, 3,072 k-points): 29 s on 4 vCPUs (AMD EPYC).", "Together these used 6.2 vCPU-minutes."]}}